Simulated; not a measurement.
{"formula": "ZnInAlTe4", "space_group": "I-4", "property": "electric field gradients and quadrupole couplings", "method": {"name": "r²SCAN+rVV10", "program": "dft", "known_error": "In our tests on 74 crystals, 83 quadrupole couplings of various elements lay typically 10% from the measured ones, and within 25% four times in five, though small ones can be far off."}, "notes": ["The gradients are for atoms at rest. Vzz is the tensor's principal value of largest size. A coupling is the size of eQVzz/h, for the isotope's tabulated quadrupole moment Q (Stone, IAEA, INDC(NDS)-0833, 2021).", "Spin–orbit coupling is left out, which can move the gradients at and beside In and Te. In our tests it moved some heavy elements' by next to nothing, and Bi's in Bi₂Se₃ by over half.", "The remaining notes are on the crystal's structure and ground state.", "The gap in r²SCAN+rVV10 is typically 20 to 30% too narrow, by our tests.", "With spin–orbit coupling a gap in r²SCAN+rVV10 is usually too narrow, so it needn't be nearer the real one than the gap without."], "structure": {"cell": {"a": 6.027, "c": 12.259}, "sites": [["Zn", "2a", 0, 0, 0], ["In", "2c", 0, 0.5, 0.25], ["Al", "2b", 0, 0, 0.5], ["Te", "8g", 0.2211, 0.2749, 0.627]], "relaxed_in": "r²SCAN+rVV10", "starting_structure": "a calculated one from the Open Quantum Materials Database"}, "values": {"sites": {"Zn": {"Vzz_1e21_V_per_m2": 0.52, "asymmetry": 0.0, "isotope": "67Zn", "quadrupole_coupling_size_MHz": 1.55, "highest_NQR_line_MHz": 0.464}, "In": {"Vzz_1e21_V_per_m2": -0.35, "asymmetry": 0.0, "isotope": "115In", "quadrupole_coupling_size_MHz": 6.57, "highest_NQR_line_MHz": 1.1}, "Al": {"Vzz_1e21_V_per_m2": 0.089, "asymmetry": 0.0, "Vzz_axis": "along c", "isotope": "27Al", "quadrupole_coupling_size_MHz": 0.316, "highest_NQR_line_MHz": 0.095}, "Te": {"Vzz_1e21_V_per_m2": -25.7, "asymmetry": 0.54}}}, "ground_state": {"method": "r²SCAN+rVV10", "program": "dft", "energy_above_hull_meV_per_atom": 1, "magnetic_order": "none"}, "notes_on_the_results": {"notes": ["By Löwdin's projections, Al's p orbital along the axis of Vzz holds 0.60 electrons, and the two across it 0.62 each on average. These counts move charge from anions to cations, so they compare only between sites with like neighbours, and to about 0.03 electron. In our tests an imbalance of under 0.2 electron followed the gradient poorly."]}, "run_times": {"this_property": ["r²SCAN+rVV10 single point with electric field gradients (7 atoms, 200 k-points): 26 s on 4 vCPUs (AMD EPYC).", "r²SCAN+rVV10 single point (7 atoms, 200 k-points): 32 s on 4 vCPUs (AMD EPYC).", "Together these used 3.9 vCPU-minutes."]}}